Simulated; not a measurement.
{"formula": "YMgAu4Al2", "space_group": "R-3m", "property": "plasma frequency and Fermi velocity", "method": {"name": "r²SCAN", "program": "The DFT code and BoltzTraP2 26.3.1", "known_error": "In our tests on 28 metals, its plasma frequencies missed the measured ones by 13% in the median and were mostly too high, most of all in the magnets Fe and FeSn, at 1.7 and 2.6 times the measured."}, "notes": ["BoltzTraP2 interpolated the bands from 1008 irreducible k-points. The sums over the Fermi surface are at 300 K, without spin–orbit coupling. The plasma frequency is Drude's, unscreened. All electrons are taken to have one mean free path λ, which isn't calculated. Correlations that make electrons heavier are left out."], "structure": {"cell": {"a": 4.46, "c": 25.738}, "sites": [["Y", "3a", 0, 0, 0], ["Mg", "3b", 0, 0, 0.5], ["Au", "6c", 0, 0, 0.1294], ["Au", "6c", 0, 0, 0.3946], ["Al", "6c", 0, 0, 0.2426]], "relaxed_in": "r²SCAN", "starting_structure": "a calculated one from the Alexandria database"}, "values": {"plasma_frequency_eV": 5.91, "rms_fermi_velocity_1e5_m_per_s": 8.24, "resistivity_times_mean_free_path_1e-16_ohm_m2": 12.2, "lowest_plasma_frequency_eV": 4.97, "highest_plasma_frequency_eV": 6.32, "resistivity_times_mean_free_path_along_best_axis_1e-16_ohm_m2": 11.0, "resistivity_times_mean_free_path_along_worst_axis_1e-16_ohm_m2": 15.5}, "ground_state": {"method": "r²SCAN", "program": "dft", "energy_above_hull_meV_per_atom": 52, "magnetic_order": "none"}, "notes_on_the_results": {"notes": ["The plasma frequency is 6.32 eV in the ab plane and 4.97 along c, with a root mean square of 5.91. On their own k-mesh, these sums have 0.36 states per eV and atom at the Fermi level.", "The resistivity times λ is 11.0 × 10⁻¹⁶ Ω m² in the ab plane and 15.5 along c, with a harmonic mean of 12.2."]}, "run_times": {"this_property": ["r²SCAN single point with band energies (8 atoms, 392 k-points, bands at 66 k-points): 13 s on 4 vCPUs (AMD EPYC).", "r²SCAN single point with band energies, 6 runs (8 atoms, 392 k-points): from 8 s (bands at 144 k-points) to 16 s (bands at 1,008 k-points) on 16 vCPUs (AMD EPYC), summing to 73 s.", "BoltzTraP2, band interpolation and Boltzmann transport, 4 runs (8 atoms, 6 bands): from 15 s (66 irreducible k-points) to 22 s (1,008 irreducible k-points) on 4 vCPUs (AMD EPYC), summing to 69 s.", "Together these used 25 vCPU-minutes."]}}